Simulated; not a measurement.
{"formula": "LiGeSbF6", "space_group": "P3", "property": "electric field gradients and quadrupole couplings", "method": {"name": "r²SCAN+rVV10", "program": "dft", "known_error": "In our tests on 74 crystals, 83 quadrupole couplings of various elements lay typically 10% from the measured ones, and within 25% four times in five, though small ones can be far off."}, "notes": ["The gradients are for atoms at rest. Vzz is the tensor's principal value of largest size. A coupling is the size of eQVzz/h, for the isotope's tabulated quadrupole moment Q (Stone, IAEA, INDC(NDS)-0833, 2021). A site's number counts its element's sites in the structure's order.", "Spin–orbit coupling is left out, which can move the gradients at and beside Sb. In our tests it moved some heavy elements' by next to nothing, and Bi's in Bi₂Se₃ by over half.", "The remaining notes are on the crystal's structure and ground state.", "The gap of a halide in r²SCAN+rVV10 is typically 25 to 35% too narrow, by our tests.", "With spin–orbit coupling a gap in r²SCAN+rVV10 is usually too narrow, so it needn't be nearer the real one than the gap without."], "structure": {"cell": {"a": 5.598, "c": 4.537}, "sites": [["Li", "1a", 0, 0, 0], ["Ge", "1b", "1/3", "2/3", 0.4847], ["Sb", "1c", "2/3", "1/3", 0.0482], ["F", "3d", 0.1313, 0.3593, 0.233], ["F", "3d", 0.3536, 0.2086, 0.7788]], "relaxed_in": "r²SCAN+rVV10", "starting_structure": "a calculated one from the Alexandria database"}, "values": {"sites": {"Li": {"Vzz_1e21_V_per_m2": 0.01, "asymmetry": 0.0, "isotope": "7Li", "quadrupole_coupling_size_MHz": 0.0098, "highest_NQR_line_MHz": 0.0049}, "Ge": {"Vzz_1e21_V_per_m2": -17.2, "asymmetry": 0.0, "isotope": "73Ge", "quadrupole_coupling_size_MHz": 81.3, "highest_NQR_line_MHz": 13.6}, "Sb": {"Vzz_1e21_V_per_m2": -37.7, "asymmetry": 0.0, "Vzz_axis": "along c", "isotope": "121Sb", "quadrupole_coupling_size_MHz": 495, "highest_NQR_line_MHz": 148}, "F1": {"Vzz_1e21_V_per_m2": 9.08, "asymmetry": 0.63}, "F2": {"Vzz_1e21_V_per_m2": 11.3, "asymmetry": 0.11}}}, "ground_state": {"method": "r²SCAN+rVV10", "program": "dft", "energy_above_hull_meV_per_atom": 61, "magnetic_order": "none"}, "notes_on_the_results": {"notes": ["By Löwdin's projections, Sb's p orbital along the axis of Vzz holds 0.67 electrons, and the two across it 0.42 each on average. These counts move charge from anions to cations, so they compare only between sites with like neighbours, and to about 0.03 electron. In our tests such counts followed large changes of a gradient, but not always those of about 10%."]}, "run_times": {"this_property": ["r²SCAN+rVV10 single point with electric field gradients (9 atoms, 324 k-points): 24 s on 4 vCPUs (Intel Xeon).", "r²SCAN+rVV10 single point (9 atoms, 324 k-points): 33 s on 4 vCPUs (Intel Xeon).", "Together these used 3.8 vCPU-minutes."]}}